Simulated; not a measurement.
{"property": "capture of carriers at a defect's level", "host": "wurtzite AlN", "formula": "AlN", "space_group": "P6_3mc", "defect": "Ti on a site of Al", "symbol": "Ti_Al", "level": "(0/-1)", "series": ["Capture at the levels of Ti_Al in wurtzite AlN", "Capture at the (0/-1) level of Ti_Al in wurtzite AlN, alone and with a neighbouring defect", "Capture at the (0/-1) level of defects on a site of Al in wurtzite AlN", "Capture at the (0/-1) level of Ti on a cation's site, in several hosts"], "method": "Every value is calculated by DFT, and not measured, in our plane-wave PAW DFT code. Each is under its method's name: the screened hybrid HSE06; DD-r²SCAN, which is r²SCAN with a share of 1/ε∞ = 0.236 of unscreened exact exchange; the middle-range hybrid HISS; or plain r²SCAN, whose gap is too narrow. The cell has 160 sites, on r²SCAN's lattice, with one mean-value k-point and smooth cutoffs centred on 480 eV (HSE06 and HISS) and 510 eV (DD-r²SCAN and r²SCAN). Each charge's start came from a search of many sites, shapes and spins in r²SCAN and HSE06, on an earlier build. HSE06 relaxed those starts. To find two states that a downhill path joins, one charge's structure is then given the other charge and relaxed. Each method relaxed both states at those spins, and followed each along the line through the minima, with closed shells kept unpolarised. Lower electronic states were searched for at both minima's structures, and not at the other points. The points take a looser SCF tolerance than the default, which moved a test's energy by under 0.2 meV. Where the carrier leaves its orbital on the defect, the difference of the two curves is extended as a straight line. Levels have Kumagai and Oba's correction (Phys. Rev. B 89, 195205), and count from that method's own band edges. The ions beyond the cell are added, as a second vibration that a point charge displaces, to the relaxation energies, Huang–Rhys factors, light, barriers and cross-sections. Cross-sections follow Alkauskas, Yan and Van de Walle (Phys. Rev. B 90, 075202), on each method's anharmonic curves. All take HSE06's electron–phonon coupling with the bands within 26 meV of the edge, uncorrected for the cell's charge, and a point charge's Sommerfeld factor at HSE06's harmonic mean mass. That analysis is by our own code. There is no spin–orbit coupling, dispersion term, vibrational entropy or narrowing of the gap by vibrations.", "lab_check": {"result": "This kind missed most of the marks that were set before it was compared with measurements. Only its levels passed. The figures are HSE06's, mostly for Si, Ge and GaN, and no gate oxide or silicon nitride was checked.", "levels": "Passed in HSE06 and DD-r²SCAN, and missed in the other two. 55 of 57 were found, and missed by 0.13 eV on average (10% of the gap), and by up to 0.67. DD-r²SCAN's missed by 0.13, HISS's by 0.18 and r²SCAN's by 0.28. Differences within a host missed by 0.14 eV, which is 90% of their mean size, though those over 0.2 eV had the right sign in 93% of pairs. The only three in oxides (Ga₂O₃ and ZnO) were all about 0.4 eV too shallow (34 to 71% of their depth). HSE06's gaps of GaN and AlN are 8% too narrow, and the other hybrids' 5 to 16% too wide. Oxides' gaps may be further off.", "relaxation_energies": "Missed. 20 were too large by 0.17 eV on average (53% of the measured mean), as an offset and not a factor, and the other hybrids' were larger still. In GaN about 0.07 eV of that comes from how the measured ones are defined. Changes within a host were good to 28%, and those over 0.1 eV had the right sign in 96% of pairs. Ten phonon energies were 37% too low, largely as they leave out the ions beyond the cell.", "light": "Missed. All 16 energies were too low, by 0.45 eV on average (17%; DD-r²SCAN's missed by 12% and HISS's by 11%) and by up to 1.3 in ZnO, though changes over 0.2 eV within a host all had the right sign. Ten widths in GaN were within 11% on average, but their order was unreliable.", "cross_sections": "Missed badly. 30 of 44 got a value. The 16 that release under three times their relaxation energy were off by a median factor of 10, and by up to 10⁵. The other 14 were off by a median factor of about 6,000, and by up to 10¹⁰ or more, nearly all too low, as were all 7 at attractive centres.", "barriers": "Missed. The cross-sections' own had a value for only 11, which missed by 0.02 eV on average, or as much as their size. Of the 16 classical barriers on the curves, 8 were under 0.1 eV, and the rest were 0.12 to 2.3 eV. So a high barrier or a small cross-section here doesn't show that the real capture is slow."}, "known_error": "A random sample, of 69 levels of 25 defects, was repeated in HSE06 in a cell about twice as large, at one k-point. In gaps over 2 eV the levels moved by 0.3% of the gap on average, the relaxation energies by 1.5% of their mean and the barriers by 5% of theirs. In narrower gaps those were 1.3%, 7% and 27%, the last mostly in a few cases. Cross-sections typically moved under twofold, but at worst by over 10⁵ (in Ge). By the later, fuller set of those repeats, about one in nine distances between the minima, and one in seven Huang–Rhys factors, moved by 10% or more. Searching 26 crossings in all coordinates changed their barriers by about 20% of their mean, and lowered 5 by over 0.1 eV. In a small cell, VASP's HSE06 repeated 172 sums of the two relaxation energies to 0.3% of their mean in the wider gaps, and to 0.5% in the narrower. In one more it ended in another electronic state, and was 55% higher. A barrier that rests on an extended curve is rough. Searching 61 defects again, with three times the random moves, found a lower state at 7 of their 183 stable charges (4%).", "definitions": "Q is the mass-weighted distance along the straight line from the higher charge's minimum (x = 0) to the lower's (x = 1). A charge's relaxation energy is its energy at the other's structure above its own minimum. Its phonon energy is from the cell's curvature along Q about that minimum, and its Huang–Rhys factor counts the phonons in its relaxation. A barrier on the curves is the least classical energy at which the two states meet, with the carrier at its band's edge. Tunnelling or a crossing off the line can make a real activation energy far lower, and a repulsive centre's field adds to it. Marcus's is (released − λ)²/4λ, for the mean relaxation energy λ, where the two are within twofold. A capture is inverted if it releases more than the final charge's relaxation energy. Light's energies are vertical ones, between the level and that band's edge. They're given where they lie in the gap and both charges keep the carrier on the defect, and don't show that it glows. A width is at half height, for a Gaussian. It takes one vibration along the line for all those in the cell, and so is narrower than they would give wherever soft and stiff ones both take part. A cross-section is for direct capture by many phonons alone, into one final structure, and is the coefficient over √(3kT/m), with the density-of-states mass. It leaves out capture through excited or hydrogen-like states, other vibrations, Auger capture and light, so a real one can be far larger. The carrier is taken to be in its band, though many oxides trap holes by themselves. A host's atom between the sites, with an empty site beside it, has sometimes just swung aside by about 1 Å, with its bonds whole. A small v is a vacancy.", "band_gap_eV": {"HSE06": 5.59, "DD-r²SCAN": 6.65, "HISS": 6.62, "r²SCAN": 4.91}, "level_above_valence_band_eV": {"HSE06": 4.93, "DD-r²SCAN": 5.35, "HISS": 5.31, "r²SCAN": 4.38}, "distance_between_the_minima_u½Å": {"HSE06": 1.16, "DD-r²SCAN": 1.01, "HISS": 1.01, "r²SCAN": 1.19}, "longest_move_of_an_atom_Å": {"HSE06": 0.11, "DD-r²SCAN": 0.11, "HISS": 0.11, "r²SCAN": 0.12}, "part_of_each_relaxation_energy_from_ions_beyond_the_cell_eV": 0.2, "states": [{"charge": 0, "net_spin_μB": 1, "structure_in_HSE06": "One Ti lies on a 4-fold site of Al, with 4 N at 1.96 to 2.06 Å.", "relaxation_energy_eV": {"HSE06": 0.81, "DD-r²SCAN": 0.86, "HISS": 0.9, "r²SCAN": 0.75}, "phonon_energy_meV": {"HSE06": 64, "DD-r²SCAN": 76, "HISS": 79, "r²SCAN": 59}, "Huang_Rhys_factor": {"HSE06": 11.0, "DD-r²SCAN": 10.0, "HISS": 11.0, "r²SCAN": 11.0}}, {"charge": -1, "net_spin_μB": 2, "structure_in_HSE06": "One Ti lies on a 4-fold site of Al, with 4 N at 2.07 to 2.21 Å.", "relaxation_energy_eV": {"HSE06": 0.75, "DD-r²SCAN": 0.82, "HISS": 0.87, "r²SCAN": 0.69}, "phonon_energy_meV": {"HSE06": 58, "DD-r²SCAN": 70, "HISS": 72, "r²SCAN": 54}, "Huang_Rhys_factor": {"HSE06": 11.0, "DD-r²SCAN": 11.0, "HISS": 11.0, "r²SCAN": 11.0}}], "electron_capture": {"reaction": "Ti_Al(0) + e⁻ → Ti_Al(-1)", "centre": "neutral", "energy_released_eV": {"HSE06": 0.66, "DD-r²SCAN": 1.3, "HISS": 1.31, "r²SCAN": 0.52}, "barrier_on_the_curves_eV": {"HSE06": 0.0, "DD-r²SCAN": 0.08, "HISS": 0.06, "r²SCAN": 0.01}, "Marcus's_barrier_eV": {"HSE06": 0.0, "DD-r²SCAN": 0.06, "HISS": 0.05, "r²SCAN": 0.01}, "emitted_light_eV": {"DD-r²SCAN": 0.48, "HISS": 0.44}, "absorbed_light_that_frees_the_carrier_eV": {"HSE06": 1.47, "DD-r²SCAN": 2.16, "HISS": 2.21, "r²SCAN": 1.28}, "doubts_on_the_cross_section": "The coupling is that of one of several orbitals of nearly the same energy, so the carrier's own may differ.", "direct_multiphonon_cross_section_at_300_K_cm²": {"HSE06": 1.2e-16, "DD-r²SCAN": 2.8e-17, "HISS": 3.5e-17, "r²SCAN": 1e-16}, "its_range_among_the_hybrids_in_decades": 0.6, "in_HSE06": {"coupling_eV_per_u½Å": 0.0089, "coupling_taken_at": "Ti_Al(-1)", "Sommerfeld_factor_at_300_K": 1.0, "coefficient_at_300_K_cm³_per_s": 2.5e-09, "cross_section_cm²": {"150 K": 1.7e-16, "450 K": 8.6e-17}, "its_activation_energy_near_300_K_eV": -0.02}}, "hole_capture": {"reaction": "Ti_Al(-1) + h⁺ → Ti_Al(0)", "centre": "attractive", "energy_released_eV": {"HSE06": 4.93, "DD-r²SCAN": 5.35, "HISS": 5.31, "r²SCAN": 4.38}, "barrier_rests_on_an_extended_curve_in": "HSE06, DD-r²SCAN, HISS and r²SCAN", "barrier_on_the_curves_eV": {"HSE06": "over 2.5", "DD-r²SCAN": "over 2.5", "HISS": "over 2.5", "r²SCAN": "over 2.5"}, "Marcus's_barrier_eV": {"HSE06": "over 2.5", "DD-r²SCAN": "over 2.5", "HISS": "over 2.5", "r²SCAN": "over 2.5"}, "emitted_light_eV": {"HSE06": 4.13, "DD-r²SCAN": 4.49, "HISS": 4.41, "r²SCAN": 3.63}, "its_width_at_0_K_eV": {"HSE06": 0.57, "DD-r²SCAN": 0.62, "HISS": 0.64, "r²SCAN": 0.55}, "absorbed_light_that_frees_the_carrier_eV": {"DD-r²SCAN": 6.17, "HISS": 6.17}, "doubts_on_the_cross_section": "In HSE06 the capture releases over three times its relaxation energy, where one vibration gives far too little, and other routes usually take over. An attractive centre often captures much faster through its hydrogen-like states.", "direct_multiphonon_cross_section_at_300_K_cm²": {"HSE06": "under 1e-24", "DD-r²SCAN": "under 1e-24", "HISS": "under 1e-24", "r²SCAN": "under 1e-24"}, "in_HSE06": {"coupling_eV_per_u½Å": 0.0064, "coupling_taken_at": "Ti_Al(0)", "Sommerfeld_factor_at_300_K": 16.0}}, "agreement_between_methods": {"the_level_lies": {"in the gap's upper half": "HSE06, DD-r²SCAN, HISS and r²SCAN"}, "the_lower_barrier_on_the_curves_is": {"the electron's": "HSE06, DD-r²SCAN, HISS and r²SCAN"}, "the_electron's_capture_is": {"not inverted": "HSE06 and r²SCAN", "inverted": "DD-r²SCAN and HISS"}, "the_hole's_capture_is": {"inverted": "HSE06, DD-r²SCAN, HISS and r²SCAN"}, "range_of_λ_among_the_hybrids_as_percent_of_its_mean": 12}, "atoms_in_HSE06": {"orbital_that_takes_the_carrier": "By Löwdin's projections at x = 0.5 and one k-point, which can make like atoms differ, it has 83% on Ti1 (mostly d), and 1% on the half of the atoms that is furthest from the defect.", "bonds_and_near_distances_that_change_most_Å_from_0_to_-1": ["N4–Ti1 2.059 → 2.215", "N5–Ti1 2.920 → 2.803", "N1–Ti1 1.960 → 2.067", "N3–Ti1 2.001 → 2.072", "N2–Ti1 1.998 → 2.068", "Al1–N1 1.900 → 1.851"], "columns": "atom | place at x = 0, in Å from the defect's middle | move to x = 1, in Å | moments at x = 0 and 1, in μB | Bader charges likewise", "nearest_atoms": ["Ti1 | 0.00 0.00 0.00 | 0.03 -0.02 -0.10 | 0.82 1.50 | 1.84 1.47", "N1 | -1.64 0.95 -0.50 | -0.08 0.05 -0.03 | 0.01 0.04 | -2.30 -2.40", "N2 | 1.69 0.93 -0.52 | 0.08 0.07 -0.01 | 0.02 0.04 | -2.32 -2.40", "N3 | 0.04 -1.93 -0.52 | -0.02 -0.11 -0.01 | 0.02 0.04 | -2.32 -2.40", "N4 | 0.01 -0.01 2.06 | 0.01 -0.01 0.06 | 0.03 0.04 | -2.34 -2.42", "N5 | 0.03 -0.01 -2.92 | 0.00 0.00 0.02 | 0.00 0.01 | -2.48 -2.49", "Al1 | -1.56 0.90 -2.40 | -0.01 0.01 0.02 | 0.01 0.03 | 2.48 2.48"]}, "curves_in_HSE06": {"columns": "x | Q in u½Å | the cell's energy in eV above its own minimum, of Ti_Al(0) | of Ti_Al(-1). Brackets mark a point that the curve leaves out, as one charge's electrons are changing their state there or before it, and a dash one that wasn't obtained.", "points": ["-1.87 | -2.17 | 2.564 | –", "-1.40 | -1.62 | 1.413 | (2.836)", "-0.94 | -1.09 | 0.613 | 2.078", "-0.47 | -0.55 | 0.149 | 1.204", "0.00 | 0.00 | 0.000 | 0.555", "0.25 | 0.29 | 0.040 | 0.311", "0.50 | 0.58 | 0.157 | 0.137", "0.75 | 0.87 | 0.348 | 0.034", "1.00 | 1.16 | 0.606 | 0.000", "1.51 | 1.75 | (1.291) | 0.136", "2.07 | 2.41 | – | 0.591", "2.66 | 3.09 | – | 1.389", "3.29 | 3.83 | – | 2.587"]}, "host_crystal": {"primitive_cell_Å": ["3.1071 0.0000 0.0000", "-1.5536 2.6908 0.0000", "0.0000 0.0000 4.9789"], "supercell_matrix": [[-4, 0, 0], [1, -2, 2], [2, 5, 0]], "nearest_image_Å": 12.4, "means_over_directions_in_r²SCAN": {"optical_permittivity": 4.24, "static_permittivity": 8.23, "mean_longitudinal_optical_phonon_meV": 113}, "masses_of_one_band_and_valley_in_HSE06": {"electron": {"density_of_states": 0.3, "harmonic_mean": 0.3}, "hole": {"density_of_states": 1.6, "harmonic_mean": 0.64}}}, "run_times": ["HSE06 relaxation and search for lower electronic states in our DFT code, 3 runs (160 atoms): 23 to 35 s each on one H100.", "HSE06 in our DFT code: both charges' relaxations, the points of both curves, and the searches for lower electronic states (160 atoms): 197 s on one H100.", "HSE06 relaxation of the perfect supercell, and band edges in the primitive cell, in our DFT code (160 atoms): 16 s on one H200.", "HSE06 electron–phonon couplings with the band edges in our DFT code (160 atoms): 118 s on one H100.", "DD-r²SCAN in our DFT code: both charges' relaxations, the points of both curves, and the searches for lower electronic states (160 atoms): 213 s on one H100.", "DD-r²SCAN relaxation of the perfect supercell, and band edges in the primitive cell, in our DFT code (160 atoms): 17 s on one H200.", "HISS in our DFT code: both charges' relaxations, the points of both curves, and the searches for lower electronic states (160 atoms): 228 s on one H100.", "HISS relaxation of the perfect supercell, and band edges in the primitive cell, in our DFT code (160 atoms): 34 s on one H200.", "r²SCAN in our DFT code: both charges' relaxations, the points of both curves, and the searches for lower electronic states (160 atoms): 642 s on 32 vCPUs (AMD EPYC 9755).", "r²SCAN relaxation of the perfect supercell, and band edges in the primitive cell, in our DFT code (160 atoms): 12 s on one H200."]}